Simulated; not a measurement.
{"formula": "Li2CuO2", "space_group": "Immm", "property": "electric field gradients and quadrupole couplings", "method": {"name": "r²SCAN+U (U = 3 eV on Cu)", "program": "dft", "known_error": "In our tests on 74 crystals, none a known magnet or with a U, 83 quadrupole couplings lay typically 10% from the measured ones, but small ones can be far off, and in four salts with nearly degenerate d orbitals Fe's Mössbauer splittings were mostly 1.6 to 3 times too large."}, "notes": ["The gradients are for atoms at rest. Vzz is the tensor's principal value of largest size. A coupling is the size of eQVzz/h, for the isotope's tabulated quadrupole moment Q (Stone, IAEA, INDC(NDS)-0833, 2021).", "The gradients are those of the magnetic state, whose order, uneven filling of the orbitals or slight distortion can give a site a gradient or an asymmetry that the structure's symmetry forbids. Where it makes a site's atoms differ, the largest is given. An NQR line leaves out the hyperfine field of that order, which would split it.", "The remaining notes are on the crystal's structure and ground state.", "In our tests on ten oxides and oxychlorides of divalent Cu, the gap in r²SCAN with a U missed measured ones by 0.4 eV on average, and was from 1.0 too narrow to 0.4 too wide.", "r²SCAN+U can choose the wrong magnetic order, or give one to a crystal that really has none."], "caution": "The crystal's structure or ground state is in some doubt; see the notes after the results.", "values": {"sites": {"Li": {"Vzz_1e21_V_per_m2": -0.189, "asymmetry": 0.33, "isotope": "7Li", "quadrupole_coupling_size_MHz": 0.183, "highest_NQR_line_MHz": 0.093}, "Cu": {"Vzz_1e21_V_per_m2": -4.04, "asymmetry": 0.21, "Vzz_axis": "along b", "isotope": "63Cu", "quadrupole_coupling_size_MHz": 21.5, "highest_NQR_line_MHz": 10.8}, "O": {"Vzz_1e21_V_per_m2": -4.04, "asymmetry": 0.4, "isotope": "17O", "quadrupole_coupling_size_MHz": 2.5, "highest_NQR_line_MHz": 0.729}}}, "structure": {"cell": {"a": 2.861, "b": 3.649, "c": 9.295}, "sites": [["Li", "4i", 0, 0, 0.2878], ["Cu", "2a", 0, 0, 0], ["O", "4j", 0.5, 0, 0.1436]], "relaxed_in": "r²SCAN+U (U = 3 eV on Cu)", "starting_structure": "a measured one from the Crystallography Open Database"}, "ground_state": {"method": "r²SCAN+U", "program": "dft", "energy_above_hull_meV_per_atom": 0, "magnetic_order": "antiferromagnetic"}, "notes_on_the_results": {"notes": ["By Löwdin's projections, Cu's d orbitals hold 9.32 electrons, and dxy + dx²−y² − (dxz + dyz)/2 − dz² is −0.56, with z along the axis of Vzz. These counts move charge from anions to cations, so they compare only between sites with like neighbours, and to about 0.03 electron. A positive imbalance makes Vzz more positive, but uneven p orbitals, which aren't counted, often outweigh it.", "The remaining notes are on the crystal's structure and ground state.", "The electrons with a U may settle in several states, and this is the lowest that a search found in this cell."]}, "run_times": {"this_property": ["r²SCAN+U single point with electric field gradients (10 atoms, 400 k-points, spin-polarised): 45 s on 4 vCPUs (AMD EPYC).", "r²SCAN+U single point (10 atoms, 400 k-points, spin-polarised): 50 s on 4 vCPUs (AMD EPYC).", "Together these used 6.3 vCPU-minutes."]}}